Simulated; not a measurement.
{"formula": "Sc3Mg2Zr3", "space_group": "Immm", "property": "plasma frequency and Fermi velocity", "method": {"name": "r²SCAN", "program": "The DFT code and BoltzTraP2 26.3.1", "known_error": "In our tests on 28 metals, its plasma frequencies missed the measured ones by 13% in the median and were mostly too high, most of all in the magnets Fe and FeSn, at 1.7 and 2.6 times the measured."}, "notes": ["BoltzTraP2 interpolated the bands from 3172 irreducible k-points. The sums over the Fermi surface are at 300 K, without spin–orbit coupling. The plasma frequency is Drude's, unscreened. All electrons are taken to have one mean free path λ, which isn't calculated. Correlations that make electrons heavier are left out.", "These are the figures of the magnetic order that is given, and can change much with that order.", "The remaining notes are on the crystal's structure and ground state.", "r²SCAN can give a metal moments that are too large, or that the real one lacks, and can choose the wrong order."], "values": {"plasma_frequency_eV": 1.86, "rms_fermi_velocity_1e5_m_per_s": 2.43, "resistivity_times_mean_free_path_1e-16_ohm_m2": 38.6, "lowest_plasma_frequency_eV": 1.4, "highest_plasma_frequency_eV": 2.18, "resistivity_times_mean_free_path_along_best_axis_1e-16_ohm_m2": 29.2, "resistivity_times_mean_free_path_along_worst_axis_1e-16_ohm_m2": 64.4}, "structure": {"cell": {"a": 4.557, "b": 4.617, "c": 17.881}, "sites": [["Sc", "2a", 0, 0, 0], ["Sc", "4j", 0.5, 0, 0.1258], ["Mg", "4i", 0, 0, 0.2498], ["Zr", "2c", 0.5, 0.5, 0], ["Zr", "4j", 0.5, 0, 0.378]], "relaxed_in": "r²SCAN", "starting_structure": "a calculated one from the Alexandria database"}, "ground_state": {"method": "r²SCAN", "program": "dft", "energy_above_hull_meV_per_atom": 47, "magnetic_order": "antiferromagnetic"}, "notes_on_the_results": {"notes": ["The plasma frequency is 2.18 eV along a, 1.90 along b and 1.40 along c, with a root mean square of 1.86. On their own k-mesh, these sums have 0.52 states per eV and atom at the Fermi level.", "The resistivity times λ is 29.2 × 10⁻¹⁶ Ω m² along a, 35.8 along b and 64.4 along c, with a harmonic mean of 38.6."]}, "run_times": {"this_property": ["r²SCAN single point with band energies, 14 runs (16 atoms, 288 k-points, spin-polarised): from 52 s (bands at 58 k-points) to 2.2 min (bands at 635 k-points) on 16 vCPUs (AMD EPYC), summing to 23 min.", "BoltzTraP2, band interpolation and Boltzmann transport, 4 runs (16 atoms, 28 bands): from 4 s (58 irreducible k-points) to 10 s (1,132 irreducible k-points) on 4 vCPUs (Intel Xeon), summing to 26 s.", "BoltzTraP2, band interpolation and Boltzmann transport (16 atoms, 28 bands, 3,172 irreducible k-points): 27 s on 32 vCPUs (AMD EPYC).", "Together these used 6.3 vCPU-hours."]}}